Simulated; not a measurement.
{"formula": "Ca2HfSnO6", "space_group": "P2_1/c", "property": "lattice thermal conductivity", "of": {"temperature_K": 300}, "method": {"name": "the phonons' Boltzmann equation with three-phonon, four-phonon and isotope scattering, and wave-like tunnelling between branches, on forces from r²SCAN", "program": "The DFT code, phono3py 4.13 and FourPhonon 1.3, with our own scripts for the force constants", "known_error": "In our test of r²SCAN near 300 K on 44 crystals that are bonded in three dimensions, it lay typically 13% above single crystals' measured values and 50% above polycrystals', and one in ten was off by a factor of 2."}, "notes": ["The crystal is taken as perfectly ordered, and any mixing of its elements on one kind of site, as in a solid solution, would usually lower the conductivity, and greatly if their masses differ widely.", "The conductivity is a mean over directions, for the perfect lattice as it is at 0 K, whether or not that survives to this temperature.", "The force constants were fitted to the forces in 70 randomly displaced supercells, with Born charges found by perturbation theory with r²SCAN.", "The strongest bonds set the cubic forces' share, which says little of a loosely held atom.", "The carriers' medians are weighted by the heat that each mode carries, and that of the free path needn't be the product of the other two. These medians follow whichever modes still carry the heat, so more scattering can raise them.", "Branches are counted from the lowest at each wavevector.", "The phonons' mesh has 315 wavevectors, and a listed mode's share of the heat is that of all its equivalent wavevectors together. The modes nearest Γ also stand for the longer waves that the mesh misses, so their shares, and those of the lowest frequencies, depend on the mesh.", "Tunnelling between branches is in the conductivity, and is left out of the shares of the heat and of the medians.", "An element's sites are numbered in the order in which the structure lists them.", "Wavevectors q are in the reciprocal axes of the conventional cell.", "The values leave out spin–orbit coupling.", "The remaining notes are on the crystal's structure and ground state.", "The gap in r²SCAN is typically 20 to 30% too narrow, by our tests."], "values": {"conductivity_W_per_m_K": 5.9, "conductivity_by_axis_W_per_m_K": {"a": 5.8, "b": 5.7, "c": 5.9}, "principal_conductivities_W_per_m_K": [5.7, 5.7, 6.3], "isotopically_pure_conductivity_W_per_m_K": 5.9, "conductivity_in_100_nm_grains_W_per_m_K": 4.0, "conductivity_by_axis_within_one_100_nm_grain_W_per_m_K": {"a": 4.0, "b": 3.8, "c": 4.0}, "frequency_below_which_heat_is_carried_in_100_nm_grains_cm-1": {"50%": 82, "90%": 276}, "percent_of_heat_by_the_lowest_three_branches_in_100_nm_grains": 61, "lattice_thermal_diffusivity_mm2_per_s": 2.3, "isochoric_heat_capacity_MJ_per_m3_K": 2.62, "heat_carriers": {"median_free_path_nm": 45, "median_speed_km_per_s": 3.3, "median_lifetime_ps": 10, "percent_of_heat_capacity_that_carries_half_the_heat": 0.54}, "frequency_below_which_heat_is_carried_cm-1": {"50%": 68, "90%": 214}, "percent_of_heat_by_frequency_cm-1": {"0 to 50": 28, "50 to 100": 47, "100 to 150": 10, "150 to 200": 4, "200 to 250": 3, "250 to 300": 2, "300 to 350": 1, "over 350": 4}, "percent_of_heat_by_branch": {"1": 27, "2": 22, "3": 25, "4": 4, "5": 3, "6": 1, "7 to 60": 19}, "modes_that_carry_the_most_heat": [{"branch": 3, "at": "q = (0, 1/7, 0)", "equivalent_wavevectors": 2, "frequency_cm-1": 58, "speed_km_per_s": 6.7, "lifetime_ps": 23, "percent_of_heat": 4.0}, {"branch": 3, "at": "q = (1/9, 0, 0)", "equivalent_wavevectors": 2, "frequency_cm-1": 53, "speed_km_per_s": 6.3, "lifetime_ps": 27, "percent_of_heat": 3.6}, {"branch": 3, "at": "q = (0, 0, 1/5)", "equivalent_wavevectors": 2, "frequency_cm-1": 58, "speed_km_per_s": 6.7, "lifetime_ps": 20, "percent_of_heat": 3.0}, {"branch": 3, "at": "q = (0, 1/7, 1/5)", "equivalent_wavevectors": 4, "frequency_cm-1": 80, "speed_km_per_s": 6.1, "lifetime_ps": 12, "percent_of_heat": 2.7}, {"branch": 3, "at": "q = (1/9, 0, −1/5)", "equivalent_wavevectors": 2, "frequency_cm-1": 49, "speed_km_per_s": 6.2, "lifetime_ps": 20, "percent_of_heat": 2.5}, {"branch": 1, "at": "q = (1/9, 0, −1/5)", "equivalent_wavevectors": 2, "frequency_cm-1": 30, "speed_km_per_s": 3.8, "lifetime_ps": 53, "percent_of_heat": 2.5}, {"branch": 3, "at": "q = (1/9, 1/7, −1/5)", "equivalent_wavevectors": 4, "frequency_cm-1": 77, "speed_km_per_s": 6.2, "lifetime_ps": 10, "percent_of_heat": 2.4}, {"branch": 3, "at": "q = (1/9, 1/7, 0)", "equivalent_wavevectors": 4, "frequency_cm-1": 79, "speed_km_per_s": 6.2, "lifetime_ps": 10, "percent_of_heat": 2.4}], "heat_capacity_weighted_anharmonic_linewidth_percent_of_frequency": 2.0, "cubic_forces_at_classical_thermal_displacements_percent_of_harmonic": 15, "four_phonon_percent_of_heat_carrying_phonons_scattering": 9, "tunnelling_percent_of_conductivity": 9}, "structure": {"cell": {"a": 5.535, "b": 5.707, "c": 9.663, "beta": 124.79}, "sites": [["Ca", "4e", 0.2644, 0.051, 0.751], ["Hf", "2a", 0, 0, 0], ["Sn", "2d", 0.5, 0, 0.5], ["O", "4e", 0.1489, 0.0371, 0.2511], ["O", "4e", 0.2548, 0.7017, 0.0545], ["O", "4e", 0.3551, 0.2023, 0.053]], "relaxed_in": "r²SCAN", "starting_structure": "a calculated one from the Alexandria database"}, "ground_state": {"method": "r²SCAN", "program": "dft", "energy_above_hull_meV_per_atom": 0, "magnetic_order": "none"}, "notes_on_the_results": {"notes": ["The direction of the lowest principal value lies 21° from a.", "The conductivity would be 10% higher without four-phonon scattering, and unchanged in the relaxation-time approximation.", "Our own correction for the longest sound waves, which phono3py's mesh samples poorly, gives 17% of the conductivity.", "The grains' walls are taken to scatter every phonon. The conductivity in grains includes 0.52 W/(m K) of tunnelling, which was calculated again with the walls' scattering added to the modes' widths. The values by axis within one grain include tunnelling.", "Tunnelling isn't calculated again for the mean values without four-phonon scattering and with one isotope of each element, but is held at 0.51 W/(m K).", "By the fitted force constants, the lowest optical mode at Γ is 94 cm⁻¹, moving the atoms mostly along a, with 57% of its kinetic energy on Hf, 18% on O (11% on O3) and 16% on Sn; and the lowest mode of the waves that double the cell, at q = (0, 0, 1/2), is 68 cm⁻¹, moving the atoms mostly along a, with 46% of its kinetic energy on Hf, 22% on Sn, 19% on O and 13% on Ca. A mode can be low because its atoms are heavy, so these shares needn't show which atom is held most loosely.", "A separate calculation of its harmonic spectrum, by frozen waves, found no imaginary mode at its own wavevectors."]}, "run_times": {"this_property": ["Drawing of randomly displaced supercells: 2 s on 4 vCPUs (AMD EPYC).", "r²SCAN single point, 74 runs: from 9 s (60 atoms, 2×2×2 k-mesh) to 32 s (100 atoms, 2×2×2 k-mesh) on 16 vCPUs, summing to 18 min.", "r²SCAN DFPT permittivity and Born charges with their ground state (20 atoms, 36 k-points, further k-points of its own for the field's response): 25 s on 16 vCPUs (AMD EPYC).", "phono3py and FourPhonon, phonon Boltzmann transport with three-phonon scattering and randomly sampled four-phonon processes, after a fit of force constants to given forces (20 atoms, 315 three-phonon q-points): 4.7 min on 16 vCPUs (AMD EPYC).", "Together these used 6.2 vCPU-hours."]}}